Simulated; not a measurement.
{"formula": "BaGaB4O8(OH)·H2O", "space_group": "P-1", "property": "electric field gradients and quadrupole couplings", "method": {"name": "r²SCAN", "program": "dft", "known_error": "In our tests on 74 crystals, 83 quadrupole couplings of various elements lay typically 10% from the measured ones, and within 25% four times in five, though small ones can be far off."}, "notes": ["The gradients are for atoms at rest. Vzz is the tensor's principal value of largest size. A coupling is the size of eQVzz/h, for the isotope's tabulated quadrupole moment Q (Stone, IAEA, INDC(NDS)-0833, 2021). A site's number counts its element's sites in the structure's order.", "Our tests had no ²H. Where water or a CH₃, NH₃ or NH₄ group turns, a measured coupling is an average, and can be far smaller.", "The remaining notes are on the crystal's structure and ground state.", "The gap in r²SCAN is typically 20 to 30% too narrow, by our tests."], "caution": "Some of these results are doubtful; see the notes after them.", "values": {"sites": {"Ba": {"Vzz_1e21_V_per_m2": 6.24, "asymmetry": 0.51, "isotope": "137Ba", "quadrupole_coupling_size_MHz": 35.6, "highest_NQR_line_MHz": 18.6}, "Ga": {"Vzz_1e21_V_per_m2": -2.21, "asymmetry": 0.4, "Vzz_axis": "at 23° to its shortest bond (to O)", "isotope": "69Ga", "quadrupole_coupling_size_MHz": 9.14, "highest_NQR_line_MHz": 4.69}, "H1": {"Vzz_1e21_V_per_m2": 2.99, "asymmetry": 0.16, "isotope": "2H", "quadrupole_coupling_size_MHz": 0.206, "highest_NQR_line_MHz": 0.163}, "H2": {"Vzz_1e21_V_per_m2": 4.31, "asymmetry": 0.11, "isotope": "2H", "quadrupole_coupling_size_MHz": 0.298, "highest_NQR_line_MHz": 0.231}, "H3": {"Vzz_1e21_V_per_m2": 2.85, "asymmetry": 0.11, "isotope": "2H", "quadrupole_coupling_size_MHz": 0.197, "highest_NQR_line_MHz": 0.154}, "B1": {"Vzz_1e21_V_per_m2": 2.5, "asymmetry": 0.33, "isotope": "11B", "quadrupole_coupling_size_MHz": 2.45, "highest_NQR_line_MHz": 1.25}, "B2": {"Vzz_1e21_V_per_m2": 0.28, "asymmetry": 0.97, "isotope": "11B", "quadrupole_coupling_size_MHz": 0.278, "highest_NQR_line_MHz": 0.159}, "B3": {"Vzz_1e21_V_per_m2": 2.52, "asymmetry": 0.18, "isotope": "11B", "quadrupole_coupling_size_MHz": 2.48, "highest_NQR_line_MHz": 1.24}, "B4": {"Vzz_1e21_V_per_m2": 2.51, "asymmetry": 0.35, "isotope": "11B", "quadrupole_coupling_size_MHz": 2.47, "highest_NQR_line_MHz": 1.26}, "O1": {"Vzz_1e21_V_per_m2": 8.37, "asymmetry": 0.12, "isotope": "17O", "quadrupole_coupling_size_MHz": 5.18, "highest_NQR_line_MHz": 1.55}, "O2": {"Vzz_1e21_V_per_m2": -13.8, "asymmetry": 0.88, "isotope": "17O", "quadrupole_coupling_size_MHz": 8.57, "highest_NQR_line_MHz": 2.31}, "O3": {"Vzz_1e21_V_per_m2": 6.66, "asymmetry": 0.25, "isotope": "17O", "quadrupole_coupling_size_MHz": 4.12, "highest_NQR_line_MHz": 1.22}, "O4": {"Vzz_1e21_V_per_m2": 7.62, "asymmetry": 0.42, "isotope": "17O", "quadrupole_coupling_size_MHz": 4.72, "highest_NQR_line_MHz": 1.37}, "O5": {"Vzz_1e21_V_per_m2": 8.22, "asymmetry": 0.08, "isotope": "17O", "quadrupole_coupling_size_MHz": 5.09, "highest_NQR_line_MHz": 1.52}, "O6": {"Vzz_1e21_V_per_m2": 9.86, "asymmetry": 0.53, "isotope": "17O", "quadrupole_coupling_size_MHz": 6.11, "highest_NQR_line_MHz": 1.75}, "O7": {"Vzz_1e21_V_per_m2": -7.09, "asymmetry": 0.69, "isotope": "17O", "quadrupole_coupling_size_MHz": 4.39, "highest_NQR_line_MHz": 1.22}, "O8": {"Vzz_1e21_V_per_m2": 6.9, "asymmetry": 0.42, "isotope": "17O", "quadrupole_coupling_size_MHz": 4.27, "highest_NQR_line_MHz": 1.24}, "O9": {"Vzz_1e21_V_per_m2": 5.74, "asymmetry": 0.17, "isotope": "17O", "quadrupole_coupling_size_MHz": 3.55, "highest_NQR_line_MHz": 1.06}, "O10": {"Vzz_1e21_V_per_m2": 8.22, "asymmetry": 0.27, "isotope": "17O", "quadrupole_coupling_size_MHz": 5.09, "highest_NQR_line_MHz": 1.5}}}, "structure": {"cell": {"a": 7.093, "b": 7.145, "c": 9.865, "alpha": 106.93, "beta": 91.07, "gamma": 119.22}, "sites": [["Ba", "2i", 0.0791, 0.2935, 0.2065], ["Ga", "2i", 0.3918, 0.9098, 0.1185], ["H", "2i", 0.142, 0.33, 0.5281], ["H", "2i", 0.1519, 0.1062, 0.4703], ["H", "2i", 0.3786, 0.8253, 0.4042], ["B", "2i", 0.0633, 0.2513, 0.8556], ["B", "2i", 0.2996, 0.6002, 0.7942], ["B", "2i", 0.3745, 0.7619, 0.5902], ["B", "2i", 0.4423, 0.3664, 0.8455], ["O", "2i", 0.0895, 0.4311, 0.8207], ["O", "2i", 0.086, 0.1854, 0.4459], ["O", "2i", 0.1179, 0.8904, 0.1025], ["O", "2i", 0.2334, 0.2042, 0.856], ["O", "2i", 0.2477, 0.5944, 0.6471], ["O", "2i", 0.3166, 0.6969, 0.4422], ["O", "2i", 0.3664, 0.8247, 0.8987], ["O", "2i", 0.3789, 0.6434, 0.1197], ["O", "2i", 0.461, 0.028, 0.3281], ["O", "2i", 0.4703, 0.5429, 0.8036]], "relaxed_in": "r²SCAN", "starting_structure": "a measured one from the Crystallography Open Database"}, "ground_state": {"method": "r²SCAN", "program": "dft", "energy_above_hull_meV_per_atom": 1, "magnetic_order": "none"}, "notes_on_the_results": {"notes": ["By Löwdin's projections, Ga's p orbital along the axis of Vzz holds 0.40 electrons, and the two across it 0.40 each on average. These counts move charge from anions to cations, so they compare only between sites with like neighbours, and to about 0.03 electron. In our tests an imbalance of under 0.2 electron followed the gradient poorly.", "Where the asymmetry is near 1, Vzz's sign and axis say little."]}, "run_times": {"this_property": ["r²SCAN single point with electric field gradients (38 atoms, 108 k-points): 21 s on 16 vCPUs (AMD EPYC).", "r²SCAN single point (38 atoms, 108 k-points): 27 s on 16 vCPUs (AMD EPYC).", "Together these used 13 vCPU-minutes."]}}